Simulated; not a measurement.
{"formula": "YF3", "space_group": "Pnma", "property": "a calculation that gave no result", "of": {"calculation": "a search for hops in a learned potential", "settings": {"ion": "Y", "by": "vacancy"}}, "method": {"name": "a search for hops in a learned potential, for the crystal as relaxed in r²SCAN", "program": "UPET 0.3.1, and the DFT code"}, "notes": ["The remaining notes are on the crystal's structure and ground state.", "The gap of a halide in r²SCAN is typically 25 to 35% too narrow, by our tests."], "structure": {"cell": {"a": 6.376, "b": 6.863, "c": 4.377}, "sites": [["Y", "4c", 0.1311, 0.25, 0.062], ["F", "4c", 0.4774, 0.25, 0.9118], ["F", "8d", 0.1653, 0.5632, 0.8796]], "relaxed_in": "r²SCAN", "starting_structure": "a measured one from the Crystallography Open Database"}, "ground_state": {"method": "r²SCAN", "program": "dft", "energy_above_hull_meV_per_atom": 0, "magnetic_order": "none"}, "notes_on_the_results": {"notes": ["No barrier is given for Y by vacancies, since the search in the learned potential failed to reach the saddle of a hop that may decide the barrier, and a second search, in PET-OMat, gave no sound path either. So DFT had no sound path to calculate. The search ran in the learned potential PET-MAD, in a supercell of 64 atoms that repeats every 9.4 Å, with the crystal's lattice held. The vacancy and its saddles were then relaxed again in a cell of 320 atoms (16.9 Å), whose energies are given. The potential has no notion of charge. Energies are counted from the vacancy's lowest form. The lowest hops are one of 3.86 Å, with its saddle at 2.75 eV in the smaller cell; one of 3.59 Å in the ac plane, at 2.77 eV; one of 4.20 Å in the ac plane, at 2.91 eV in the smaller cell. A saddle that is given only for the smaller cell couldn't be followed into the larger. Of 6 candidate hops, 3 were followed to a saddle. As the potential relaxes them, without DFT, the hops that it followed to a saddle cross the crystal along b at 2.75 eV, which is at best an upper limit. That figure doesn't count as a value. Halfway along, and roughly relaxed by the potential in the smaller cell, one hop whose saddle wasn't reached lies at 2.15 eV. The search broke down there, so that is no result. Every barrier, place, length and energy here, but the perfect crystal's, comes from structures that the learned potential relaxed and DFT didn't. Fixed settings of the search for hops, unless a run says otherwise: BFGS relaxes the defect's forms to 0.015 eV/Å or for 150 steps, whichever comes first. A band starts with 5 to 9 images between its ends, and has springs of 1 eV/Å² and the improved tangent. FIRE moves it to 0.3 eV/Å or for 25 steps, and then, with its top image climbing and looser limits for the others, to 0.04 eV/Å or for 80 steps. A band that passes a resting place is split there. A top image that hasn't settled is then moved on its own, by BFGS. A hop is given up if its ends relax to other places, if over 0.12 eV/Å is left on its top image, or if an atom jumps over 2.2 Å between images. In a larger cell BFGS relaxes each form and saddle to 0.01 eV/Å or for 110 steps, with a saddle kept from moving along its band. Any band still running 120 minutes into the search is stopped, and so is any relaxation at 180 minutes. Within one search, any second potential only recalculates the energies, with no atom moved, and its figures aren't given here."]}, "run_times": {"this_calculation": ["The learned potential PET-MAD, relaxations and nudged elastic bands for a vacancy's hops (63 atoms, at least 3 paths, minima and saddles relaxed again with 319 atoms): 17 min on 16 vCPUs (AMD EPYC).", "The learned potential PET-OMat, relaxations and nudged elastic bands for a vacancy's hops (63 atoms, at least 4 paths, minima and saddles relaxed again with 319 atoms): 13 min on 16 vCPUs (AMD EPYC).", "Together these used 8.0 vCPU-hours."]}}